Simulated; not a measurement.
{"kind": "the pinning of a ferroelectric domain wall by a point defect", "material": "HfO₂", "phase": "the polar orthorhombic phase (Pca2₁), with its long axis a, its polar and spacer layers of oxygen stacked along b, and its polar axis c. Its non-polar parent is taken as the cubic fluorite", "condition": "on its own relaxed lattice", "wall": "180° wall on (100), with the tetragonal pattern reversed and the polar layers in register", "domains": "B is A under the operation (a,b,−c) about a cation's site of the cubic fluorite. The tetragonal pattern is the oxygen columns' alternating shift along a.", "route": "As the wall moves, the threefold oxygens pass through the cations' plane, into the next tetrahedron along c.", "defect": "Sr in place of Hf, with a charge of −2", "site": "at (0, 0, 0) of the non-polar parent's cell", "method": "Plane-wave PAW DFT at 0 K, with no applied field and no zero-point energy, in our DFT code, whose builds are named with the runs below. The main method is r²SCAN+rVV10, on whose forces the structures were relaxed. The periodic cell has 192 sites and two walls, and is 42 Å long. Its vectors are held at the clean cell's, midway through a step. The defect repeats every 7.1 Å along the wall, one to 51 Å², and every energy is for that area. A uniform background balances its charge, with no correction. Its images make a charged sheet, whose field can attract a wall that is more polarisable than a domain. One wall was put at 6 places, 2.6 Å apart. At each, the defect began on its own site, wherever the switching had carried that, and its diffusion wasn't searched. Deep in a domain the defect lies 11.8 Å or more from either wall. Each time DFT relaxed it, the learned potential PET-MAD then relaxed 11 shaken copies, and DFT tried the lowest other forms that it found, and those from the wall's other places, if any. PET-MAD also relaxed up to 12 starts each time with one nearby oxygen moved by about 1 Å. DFT tried up to three low forms from those, and any like forms from the other places, short of a hop, which lowered none of the structures. A wall's stated distance leaves out any slide or lean of under a fifth of a step. At its lowest place, the host's moves and any empty site count from a clean cell whose wall lies only about there, which can shift them by 0.1 Å or more. A climbing elastic band joins each place to the next. It began on the clean wall's path, and on another too where PET-MAD found a lower one from other orders of the moving rows. The values in r²SCAN, PBEsol, LDA and HSE06 are single points on the main method's structures, stretched to each one's own lattice, which tend to agree better than separate relaxations would. Our DFT code's energies are on a shifted 2×2×1 k-mesh, at a cutoff of 540 eV (510 in HSE06). Its search for lower electronic states was on for each of those points, which were closed shells, without spin.", "numerical_checks": "For 55 cases in AlN, GaN and ZnO, a cell of 1.5 or 2 times the area, with longer columns, changed 54 bindings by 0.012 eV on average (7% of their mean size, and 0.15 eV at most, though some under 0.04 eV rose by half or more), and one by 0.22 eV, or 46% (GaN's N vacancy with a charge of +3, which took another form in the wider cell). But the barrier through the defect, less the clean wall's, fell in 46 of the 47 that have one, on average by about 100% of its mean size, and in nine enough to change its sign. For three defects in PbTiO₃, at 2.25 times the area, those two changes were 27% and 87%. For six at HfO₂'s Pbca wall, at twice the area, they were 7% and 104%, and for a charged vacancy the second changed sign. At another of HfO₂'s (010) walls three bindings fell by 8 to 38%, most for a charged vacancy that had held the wall partway through a step. So barriers, and such bindings, hold only for the cell that is named. Other walls of fluorites, and the niobates, hadn't been compared so. In 16 cases VASP's bindings on the same structures differed by 4% on average. Three times as many shaken copies changed none of 15 defects in AlN, HfO₂ and PbTiO₃ by over 1 meV, but shakes can miss a lower form altogether. Only fluorites can have had such starts, and the method says if they did. ", "series": ["The 180° wall on (100), with the tetragonal pattern reversed and the polar layers in register, moving so that the threefold oxygens pass through the cations' plane, into the next tetrahedron along c, in HfO₂, on its own relaxed lattice, with a defect at (0, 0, 0) of the non-polar parent's cell, in a supercell of 192 sites, changing the defect", "The 180° wall on (100), with the tetragonal pattern reversed and the polar layers in register, moving so that the threefold oxygens pass through the cations' plane, into the next tetrahedron along c, with Sr in place of a cation, with a charge of −2, at (0, 0, 0) of the non-polar parent's cell, in a supercell of 192 sites, changing the crystal"], "lab_check": "No measured wall energy, barrier or binding energy was found for HfO₂ or ZrO₂, so these values are unchecked. Of the first twelve 180° walls calculated in Hf₀.₅Zr₀.₅O₂, the main method's lowest is the one that is locally Pbca, which is the one that has been imaged (PMC8814215). That is a weak test, since earlier calculations agree. A preprint's line scans find more La at two of HfO₂'s walls than in the domains (arXiv:2603.15041), and our mark, set beforehand, was that La paired with a vacancy binds by over 0.05 eV at more than half of the walls. It does so at four of the six that were calculated, one of them by only 0.07 eV, and the other two give no binding, since the vacancy hops. That too is weak, as it tests only a sign, and our rule for telling a hop was settled after those runs.", "frame": "The wall lies in the xy plane, with the domain A above it and B below, and a step moves it upwards, so that B grows. From the non-polar parent, A's cations are shifted against its anions towards +x, and B's towards −x, and at a 90° wall both towards +z as well. A row is a line of atoms along x.", "meanings": "The binding energy is how far the lowest of the wall's places lies below the defect deep in the domain that it prefers. It's about zero or negative for a defect that repels the wall. The highest climb is the largest rise from any place to a later one as the wall passes, where steps beyond those calculated are taken to have the clean barrier.", "binding_energy_eV": {"r²SCAN+rVV10": 0.332, "r²SCAN": 0.332, "PBEsol": 0.305, "LDA": 0.322, "HSE06": 0.341}, "energy_deep_in_B_less_that_deep_in_A_eV": {"r²SCAN+rVV10": -0.004, "r²SCAN": -0.004, "PBEsol": -0.003, "LDA": -0.004, "HSE06": -0.004}, "clean_wall's_barrier_eV": {"r²SCAN+rVV10": 0.097, "r²SCAN": 0.09, "PBEsol": 0.103, "LDA": 0.124, "HSE06": 0.097}, "barrier_of_the_step_through_the_defect_upwards_and_downwards_eV": {"r²SCAN+rVV10": [0.076, 0.328], "r²SCAN": [0.093, 0.353], "PBEsol": [0.088, 0.316], "LDA": [0.078, 0.303], "HSE06": [0.107, 0.385]}, "highest_climb_to_pass_the_defect_upwards_and_downwards_eV": {"r²SCAN+rVV10": [0.536, 0.486], "r²SCAN": [0.534, 0.477], "PBEsol": [0.518, 0.456], "LDA": [0.552, 0.493], "HSE06": [0.553, 0.494]}, "agreement": "The methods agree on the sign of the defect's binding energy to the wall, and span 11% of the largest value. The methods agree on the sign of the barrier of the step through the defect, as the mean of its two directions, less the clean wall's, and span 55% of the largest value. The methods agree on the sign of the highest climb to pass the defect, in the harder direction, less the clean wall's barrier, and span 9% of the largest value.", "as_the_wall_passes": {"states": ["defect deep in A", "wall 6.5 Å below the defect", "top of band 1", "wall 3.9 Å below the defect", "top of band 2", "wall 1.3 Å below the defect", "top of band 3", "wall 1.3 Å above the defect", "top of band 4", "wall 3.9 Å above the defect", "top of band 5", "wall 6.5 Å above the defect", "defect deep in B"], "energies_eV": {"r²SCAN+rVV10": [0.0, 0.029, 0.151, 0.071, 0.144, -0.083, -0.007, -0.335, 0.2, 0.02, 0.099, -0.023, -0.004], "r²SCAN": [0.0, 0.03, 0.141, 0.075, 0.14, -0.076, 0.017, -0.336, 0.198, 0.029, 0.091, -0.019, -0.004], "PBEsol": [0.0, 0.027, 0.147, 0.069, 0.147, -0.081, 0.007, -0.309, 0.21, 0.024, 0.098, -0.02, -0.003], "LDA": [0.0, 0.027, 0.167, 0.068, 0.164, -0.101, -0.023, -0.326, 0.226, 0.013, 0.112, -0.024, -0.004], "HSE06": [0.0, 0.031, 0.149, 0.079, 0.148, -0.068, 0.04, -0.345, 0.208, 0.028, 0.094, -0.02, -0.004]}}, "in_r²SCAN+rVV10": {"clean_wall_energy_mJ_per_m2": 268, "single_domain": {"lattice_Å": {"a": 5.231, "b": 5.018, "c": 5.043}, "change_of_polarisation_as_the_wall_passes_by_Berry_phases_µC_per_cm2": 136.1}, "deep_in_A": {"Sr in place of Hf": {"distances_to_the_nearest_counter_ions_Å": [2.25, 2.32, 2.38, 2.43, 2.45, 2.45, 2.45, 3.1], "Bader_charge": 1.58}, "furthest_move_of_a_host_atom": "O, by 0.38 Å"}, "deep_in_B": {"Sr in place of Hf": {"distances_to_the_nearest_counter_ions_Å": [2.25, 2.32, 2.38, 2.43, 2.45, 2.45, 2.45, 3.1], "Bader_charge": 1.58}, "furthest_move_of_a_host_atom": "O, by 0.38 Å"}, "at_the_lowest_of_the_wall's_places": {"Sr in place of Hf": {"distances_to_the_nearest_counter_ions_Å": [2.24, 2.3, 2.34, 2.44, 2.45, 2.51, 2.87, 2.9], "Bader_charge": 1.58}, "furthest_move_of_a_host_atom": "O, by 0.37 Å"}}, "from_the_last_filled_level_to_the_first_empty_one_on_the_k-mesh_deep_in_A_deep_in_B_and_at_the_lowest_place_eV": {"about": "The charged sheet bends the bands across this cell, which can narrow these by 1 eV or more, and in a squat cell its images can widen them. So they're neither the crystal's gap nor a lone defect's level.", "r²SCAN+rVV10": [3.62, 3.6, 3.34], "HSE06": [4.62, 4.6, 4.32], "with_the_walls_and_no_defect": {"r²SCAN+rVV10": 4.75, "HSE06": 5.88}}, "structure_in_r²SCAN+rVV10": {"about": "The atoms within 3.9 Å of the defect at the lowest of the wall's places, in Å from it.", "atoms": ["Sr 0.000 0.000 0.000", "O -0.680 1.996 -0.767", "O 1.332 -1.097 -1.522", "O 0.504 0.828 2.129", "O -1.403 -1.457 1.365", "O -1.350 -1.216 -1.644", "O 1.266 -1.718 1.331", "O 2.700 0.797 0.557", "O -2.758 0.749 0.470", "O 1.797 1.619 -1.957", "Hf 2.363 -0.116 2.350", "O -0.341 -3.243 -0.702", "Hf -2.434 -2.386 -0.254", "Hf 2.483 -2.401 -0.280", "Hf 0.075 -2.416 -2.562", "O -0.624 0.899 -3.389", "Hf -2.734 -0.124 2.314", "Hf -0.129 -2.420 2.690", "Hf -0.024 2.691 -2.484", "Hf -2.560 2.616 -0.280", "Hf 2.609 2.631 -0.254", "Hf -0.121 2.579 2.682", "O 1.171 3.373 1.155", "Hf 2.480 -0.051 -2.881", "Hf -2.514 -0.101 -2.892"]}, "run_times": ["r²SCAN+rVV10 relaxation of the unit cell in our DFT code, with starts or steps proposed by the learned potential PET-MAD, and its Berry phases (12 atoms): 73 s on 8 vCPUs (AMD EPYC).", "r²SCAN+rVV10 relaxations and elastic bands of a clean wall in our DFT code, with starts or steps proposed by the learned potential PET-MAD (96 atoms): 1,931 s on 8 vCPUs (AMD EPYC).", "r²SCAN+rVV10 single points in our DFT code, with a search for lower electronic states (96 atoms): 954 s on 8 vCPUs (AMD EPYC).", "r²SCAN+rVV10 relaxations and elastic bands of the clean wall in the defect's cell, in our DFT code, with starts or steps proposed by the learned potential PET-MAD (192 atoms): 2,864 s on 32 vCPUs (AMD EPYC).", "r²SCAN+rVV10 relaxations of the defect with the wall at one place, in our DFT code, with starts or steps proposed by the learned potential PET-MAD, 8 runs (192 atoms): 438 to 1,151 s each on 16 vCPUs (AMD EPYC, Intel Xeon).", "r²SCAN+rVV10 relaxations in our DFT code, where the defect's forms at the wall's places differed, from each other's (192 atoms): 2,143 s on 16 vCPUs (Intel Xeon).", "a search by the learned potential PET-MAD for forms of the defect with one anion moved far, and r²SCAN+rVV10 relaxations in our DFT code of any low ones, 8 runs (192 atoms): 123 to 405 s each on 16 vCPUs (AMD EPYC, Intel Xeon).", "r²SCAN+rVV10 elastic bands of one step of the wall, in our DFT code, with starts or steps proposed by the learned potential PET-MAD, 5 runs (192 atoms): 1,333 to 2,011 s each on 16 vCPUs (AMD EPYC, Intel Xeon).", "r²SCAN+rVV10 single points in our DFT code, with a search for lower electronic states, 2 runs (192 atoms): 1,357 to 3,651 s each on 16 vCPUs (AMD EPYC, Intel Xeon).", "r²SCAN relaxation of the unit cell in our DFT code, with starts or steps proposed by the learned potential PET-MAD, and its Berry phases (12 atoms): 61 s on 8 vCPUs (AMD EPYC).", "r²SCAN single points in our DFT code, with a search for lower electronic states, 2 runs (192 atoms): 1,471 to 3,305 s each on 16 vCPUs (AMD EPYC, Intel Xeon).", "PBEsol relaxation of the unit cell in our DFT code, with starts or steps proposed by the learned potential PET-MAD, and its Berry phases (12 atoms): 63 s on 8 vCPUs (AMD EPYC).", "PBEsol single points in our DFT code, with a search for lower electronic states, 2 runs (192 atoms): 311 to 1,029 s each on 16 vCPUs (AMD EPYC, Intel Xeon).", "LDA relaxation of the unit cell in our DFT code, with starts or steps proposed by the learned potential PET-MAD, and its Berry phases (12 atoms): 55 s on 8 vCPUs (AMD EPYC).", "LDA single points in our DFT code, with a search for lower electronic states, 2 runs (192 atoms): 309 to 2,720 s each on 16 vCPUs (AMD EPYC, Intel Xeon).", "HSE06 relaxation of the unit cell in our DFT code, with starts or steps proposed by the learned potential PET-MAD (12 atoms): 63 s on 8 vCPUs (AMD EPYC).", "HSE06 single points in our DFT code, with a search for lower electronic states (192 atoms): 183 s on one H200.", "HSE06 single points in our DFT code, with a search for lower electronic states (192 atoms): 13,377 s on 32 vCPUs (AMD EPYC)."]}